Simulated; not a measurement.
{"material": "amorphous DyGaO₃ on GaN", "family": "amorphous insulators on GaN and silicon carbide", "design": {"channel": "GaN", "host": "Dy", "guest": "Ga", "share": 0.5, "nitrogen": 0}, "what": "one periodic stack of amorphous DyGaO₃ and GaN(0001), with two interfaces", "formula": "Dy23Ga143H18N120O78", "method": "Quenched from the melt with the learned potential PET-MAD, and partly relaxed in r²SCAN (our DFT code) with the channel's inner planes held. The barriers use this stack's line-up, HSE06 edges for the channel, and dielectric-dependent PBE0 edges for the vibrating glass. The channel is two mirrored halves, whose backs are capped with hydrogen and face each other across a gap.", "check_against_measurements": {"summary": "Barriers for holes were compared with 18 photoemission values from three groups, mostly of simple oxides on GaN. A change of insulator within one group's values was 0.63 eV off, against 1.03 eV for predicting no change, but among the metal oxides alone it was hardly better than predicting no change. Barriers for electrons failed the same check (1.6 eV off, no better than no change), and oxynitrides, the interface's own dipole and the other properties are unchecked.", "properties": {"barrier for holes": {"bar": "missed, with an error in a change of 0.63 eV, where 0.5 was allowed and predicting no change gives 1.03", "least_change_taken_as_resolved": "0.65 eV"}}, "failed": {"barrier for electrons": "an error in a change of 1.63 eV, against a bar of 0.50 and 1.60 for predicting no change"}}, "known_limit": "Against 12 measured cases on GaN and SiC, ten of this method's conduction edges were within about 0.8 eV, as often high as low. MgO's was about 3 eV too low, and that of an oxide of Al and Ti 1.5 eV too high. So a change in the barrier for electrons between insulators was no better than predicting none. Where our DFT code holds a lanthanide's 4f shell in the core, it uses pslibrary's PAW files with an added f projector. That projector was set by agreement with VASP, so a repeat in VASP isn't wholly independent.", "caveats": ["The learned potential treated Dy as Y. DFT has Dy with its 4f shell in the core, so the edges leave out any 4f levels.", "By our own rule, a cell is partly crystallised if its cations' strongest Bragg peak is over half a perfect crystal's. Glassy ones have 0.15 to 0.4 of it, and some lie between.", "The hybrid's gaps of these glasses can miss those of real films by about 2 eV either way. Silica's is 9.9 eV against a measured 8.9 (Afanas'ev and Stesmans, 2000), and MgO's barriers on GaN are 2.3 eV for holes and 0.1 for electrons, against a measured 1.2 and 2.8 (Supardan and colleagues, 2019)."], "against_photoemission": "This very pair wasn't compared. In the check's Ga₂O₃ on GaN, the insulator's conduction edge over the channel's valence edge is 0.38 eV below one group's measured value, and the barrier for holes is within 0.1 eV of one group's measured value. This design may miss by another amount.", "quench_ps": 13.8, "partly_crystallised": false, "strongest_bragg_peak_of_the_cations": 0.303, "barriers_ev": {"electrons": 1.491, "holes": 0.676}, "r2scan_gap_at_one_k_point_ev": 2.222, "largest_force_left_ev_angstrom": 0.107, "structure_from_learned_potential": {"lattice_angstrom": [[9.567, 5.524, 0.0], [-9.567, 5.524, 0.0], [0.0, 0.0, 46.394]], "sites_fractional": [["Ga", 0.0024, 0.5056, 0.6032], ["Ga", 0.1657, 0.833, 0.6068], ["Ga", 0.0036, 0.0048, 0.6011], ["Ga", 0.1668, 0.336, 0.6036], ["Ga", 0.3418, 0.6749, 0.6039], ["Ga", 0.3322, 0.1651, 0.607], ["Ga", 0.5019, 0.5077, 0.605], ["Ga", 0.6733, 0.8414, 0.6018], ["Ga", 0.4997, 0.0041, 0.6055], ["Ga", 0.6611, 0.3352, 0.6084], ["Ga", 0.8373, 0.6711, 0.6044], ["Ga", 0.8319, 0.1675, 0.6031], ["N", 0.1715, 0.6702, 0.5909], ["N", 0.3316, 0.999, 0.5918], ["N", 0.1718, 0.1733, 0.5906], ["N", 0.3336, 0.5029, 0.5912], ["N", 0.5064, 0.8421, 0.59], ["N", 0.4961, 0.3365, 0.5923], ["N", 0.6698, 0.6705, 0.5908], ["N", 0.8368, 0.0063, 0.5887], ["N", 0.6658, 0.1721, 0.5918], ["N", 0.8306, 0.5003, 0.592], ["N", 0.0032, 0.835, 0.5903], ["N", 0.0001, 0.3357, 0.591], ["Ga", 0.1676, 0.6678, 0.5489], ["Ga", 0.3327, 0.9996, 0.5495], ["Ga", 0.1687, 0.1681, 0.5486], ["Ga", 0.3337, 0.5004, 0.5487], ["Ga", 0.5006, 0.8351, 0.5483], ["Ga", 0.4993, 0.3332, 0.5498], ["Ga", 0.6671, 0.6666, 0.5485], ["Ga", 0.8337, 0.001, 0.5475], ["Ga", 0.6658, 0.1676, 0.5494], ["Ga", 0.8318, 0.4991, 0.5494], ["Ga", 0.0009, 0.8328, 0.5485], ["Ga", 0.0001, 0.3335, 0.5485], ["N", 0.0, 0.5, 0.535], ["N", 0.1667, 0.8333, 0.535], ["N", 0.0, 0.0, 0.535], ["N", 0.1667, 0.3333, 0.535], ["N", 0.3333, 0.6667, 0.535], ["N", 0.3333, 0.1667, 0.535], ["N", 0.5, 0.5, 0.535], ["N", 0.6667, 0.8333, 0.535], ["N", 0.5, 0.0, 0.535], ["N", 0.6667, 0.3333, 0.535], ["N", 0.8333, 0.6667, 0.535], ["N", 0.8333, 0.1667, 0.535], ["Ga", 0.0, 0.5, 0.4928], ["Ga", 0.1667, 0.8333, 0.4928], ["Ga", 0.0, 0.0, 0.4928], ["Ga", 0.1667, 0.3333, 0.4928], ["Ga", 0.3333, 0.6667, 0.4928], ["Ga", 0.3333, 0.1667, 0.4928], ["Ga", 0.5, 0.5, 0.4928], ["Ga", 0.6667, 0.8333, 0.4928], ["Ga", 0.5, 0.0, 0.4928], ["Ga", 0.6667, 0.3333, 0.4928], ["Ga", 0.8333, 0.6667, 0.4928], ["Ga", 0.8333, 0.1667, 0.4928], ["N", 0.1667, 0.6667, 0.479], ["N", 0.3333, 1.0, 0.479], ["N", 0.1667, 0.1667, 0.479], ["N", 0.3333, 0.5, 0.479], ["N", 0.5, 0.8333, 0.479], ["N", 0.5, 0.3333, 0.479], ["N", 0.6667, 0.6667, 0.479], ["N", 0.8333, 1.0, 0.479], ["N", 0.6667, 0.1667, 0.479], ["N", 0.8333, 0.5, 0.479], ["N", 0.0, 0.8333, 0.479], ["N", 1.0, 0.3333, 0.479], ["Ga", 0.1667, 0.6667, 0.4368], ["Ga", 0.3333, 1.0, 0.4368], ["Ga", 0.1667, 0.1667, 0.4368], ["Ga", 0.3333, 0.5, 0.4368], ["Ga", 0.5, 0.8333, 0.4368], ["Ga", 0.5, 0.3333, 0.4368], ["Ga", 0.6667, 0.6667, 0.4368], ["Ga", 0.8333, 1.0, 0.4368], ["Ga", 0.6667, 0.1667, 0.4368], ["Ga", 0.8333, 0.5, 0.4368], ["Ga", 0.0, 0.8333, 0.4368], ["Ga", 1.0, 0.3333, 0.4368], ["N", 0.0, 0.5, 0.423], ["N", 0.1667, 0.8333, 0.423], ["N", 0.0, 0.0, 0.423], ["N", 0.1667, 0.3333, 0.423], ["N", 0.3333, 0.6667, 0.423], ["N", 0.3333, 0.1667, 0.423], ["N", 0.5, 0.5, 0.423], ["N", 0.6667, 0.8333, 0.423], ["N", 0.5, 0.0, 0.423], ["N", 0.6667, 0.3333, 0.423], ["N", 0.8333, 0.6667, 0.423], ["N", 0.8333, 0.1667, 0.423], ["Ga", 0.0, 0.5, 0.3808], ["Ga", 0.1667, 0.8333, 0.3808], ["Ga", 0.0, 0.0, 0.3808], ["Ga", 0.1667, 0.3333, 0.3808], ["Ga", 0.3333, 0.6667, 0.3808], ["Ga", 0.3333, 0.1667, 0.3808], ["Ga", 0.5, 0.5, 0.3808], ["Ga", 0.6667, 0.8333, 0.3808], ["Ga", 0.5, 0.0, 0.3808], ["Ga", 0.6667, 0.3333, 0.3808], ["Ga", 0.8333, 0.6667, 0.3808], ["Ga", 0.8333, 0.1667, 0.3808], ["N", 0.1667, 0.6667, 0.3671], ["N", 0.3333, 1.0, 0.3671], ["N", 0.1667, 0.1667, 0.3671], ["N", 0.3333, 0.5, 0.3671], ["N", 0.5, 0.8333, 0.3671], ["N", 0.5, 0.3333, 0.3671], ["N", 0.6667, 0.6667, 0.3671], ["N", 0.8333, 1.0, 0.3671], ["N", 0.6667, 0.1667, 0.3671], ["N", 0.8333, 0.5, 0.3671], ["N", 0.0, 0.8333, 0.3671], ["N", 1.0, 0.3333, 0.3671], ["H", 0.3333, 1.0, 0.3451], ["H", 0.1667, 0.1667, 0.3451], ["H", 0.3333, 0.5, 0.3451], ["H", 0.5, 0.8333, 0.3451], ["H", 0.6667, 0.6667, 0.3451], ["H", 0.6667, 0.1667, 0.3451], ["H", 0.8333, 0.5, 0.3451], ["H", 0.0, 0.8333, 0.3451], ["H", 1.0, 0.3333, 0.3451], ["Ga", 0.999, 0.5005, 0.0019], ["Ga", 0.1605, 0.8378, 0.001], ["Ga", 0.9942, 0.998, 0.0081], ["Ga", 0.1657, 0.3331, 0.0002], ["Ga", 0.3332, 0.6627, 0.9988], ["Ga", 0.3321, 0.1658, 0.9996], ["Ga", 0.4972, 0.4979, 0.9984], ["Ga", 0.6621, 0.829, 0.9999], ["Ga", 0.4972, 0.0019, 0.9986], ["Ga", 0.662, 0.3289, 0.9993], ["Ga", 0.8263, 0.6583, 0.9984], ["Ga", 0.8318, 0.1676, 0.9999], ["N", 0.1676, 0.6716, 0.0129], ["N", 0.3305, 0.0002, 0.0139], ["N", 0.1646, 0.1637, 0.0141], ["N", 0.3322, 0.4988, 0.014], ["N", 0.4968, 0.8341, 0.0128], ["N", 0.4969, 0.331, 0.0133], ["N", 0.6646, 0.6633, 0.0134], ["N", 0.828, 0.9984, 0.0145], ["N", 0.6634, 0.1645, 0.0136], ["N", 0.8281, 0.4962, 0.0139], ["N", 0.9899, 0.8272, 0.0141], ["N", 0.9994, 0.3328, 0.0145], ["Ga", 0.1678, 0.6673, 0.0556], ["Ga", 0.334, 0.0005, 0.0559], ["Ga", 0.1687, 0.1684, 0.0568], ["Ga", 0.334, 0.5006, 0.0557], ["Ga", 0.4992, 0.8336, 0.0553], ["Ga", 0.5003, 0.3338, 0.0555], ["Ga", 0.6664, 0.6658, 0.0554], ["Ga", 0.8305, 0.9998, 0.057], ["Ga", 0.6659, 0.1665, 0.0557], ["Ga", 0.8321, 0.4992, 0.0559], ["Ga", 0.9983, 0.8302, 0.057], ["Ga", 0.0, 0.3331, 0.0561], ["N", 0.0, 0.5, 0.0698], ["N", 0.1667, 0.8333, 0.0698], ["N", 0.0, 0.0, 0.0698], ["N", 0.1667, 0.3333, 0.0698], ["N", 0.3333, 0.6667, 0.0698], ["N", 0.3333, 0.1667, 0.0698], ["N", 0.5, 0.5, 0.0698], ["N", 0.6667, 0.8333, 0.0698], ["N", 0.5, 0.0, 0.0698], ["N", 0.6667, 0.3333, 0.0698], ["N", 0.8333, 0.6667, 0.0698], ["N", 0.8333, 0.1667, 0.0698], ["Ga", 0.0, 0.5, 0.112], ["Ga", 0.1667, 0.8333, 0.112], ["Ga", 0.0, 0.0, 0.112], ["Ga", 0.1667, 0.3333, 0.112], ["Ga", 0.3333, 0.6667, 0.112], ["Ga", 0.3333, 0.1667, 0.112], ["Ga", 0.5, 0.5, 0.112], ["Ga", 0.6667, 0.8333, 0.112], ["Ga", 0.5, 0.0, 0.112], ["Ga", 0.6667, 0.3333, 0.112], ["Ga", 0.8333, 0.6667, 0.112], ["Ga", 0.8333, 0.1667, 0.112], ["N", 0.1667, 0.6667, 0.1258], ["N", 0.3333, 1.0, 0.1258], ["N", 0.1667, 0.1667, 0.1258], ["N", 0.3333, 0.5, 0.1258], ["N", 0.5, 0.8333, 0.1258], ["N", 0.5, 0.3333, 0.1258], ["N", 0.6667, 0.6667, 0.1258], ["N", 0.8333, 1.0, 0.1258], ["N", 0.6667, 0.1667, 0.1258], ["N", 0.8333, 0.5, 0.1258], ["N", 0.0, 0.8333, 0.1258], ["N", 1.0, 0.3333, 0.1258], ["Ga", 0.1667, 0.6667, 0.1679], ["Ga", 0.3333, 1.0, 0.1679], ["Ga", 0.1667, 0.1667, 0.1679], ["Ga", 0.3333, 0.5, 0.1679], ["Ga", 0.5, 0.8333, 0.1679], ["Ga", 0.5, 0.3333, 0.1679], ["Ga", 0.6667, 0.6667, 0.1679], ["Ga", 0.8333, 1.0, 0.1679], ["Ga", 0.6667, 0.1667, 0.1679], ["Ga", 0.8333, 0.5, 0.1679], ["Ga", 0.0, 0.8333, 0.1679], ["Ga", 1.0, 0.3333, 0.1679], ["N", 0.0, 0.5, 0.1817], ["N", 0.1667, 0.8333, 0.1817], ["N", 0.0, 0.0, 0.1817], ["N", 0.1667, 0.3333, 0.1817], ["N", 0.3333, 0.6667, 0.1817], ["N", 0.3333, 0.1667, 0.1817], ["N", 0.5, 0.5, 0.1817], ["N", 0.6667, 0.8333, 0.1817], ["N", 0.5, 0.0, 0.1817], ["N", 0.6667, 0.3333, 0.1817], ["N", 0.8333, 0.6667, 0.1817], ["N", 0.8333, 0.1667, 0.1817], ["Ga", 0.0, 0.5, 0.2239], ["Ga", 0.1667, 0.8333, 0.2239], ["Ga", 0.0, 0.0, 0.2239], ["Ga", 0.1667, 0.3333, 0.2239], ["Ga", 0.3333, 0.6667, 0.2239], ["Ga", 0.3333, 0.1667, 0.2239], ["Ga", 0.5, 0.5, 0.2239], ["Ga", 0.6667, 0.8333, 0.2239], ["Ga", 0.5, 0.0, 0.2239], ["Ga", 0.6667, 0.3333, 0.2239], ["Ga", 0.8333, 0.6667, 0.2239], ["Ga", 0.8333, 0.1667, 0.2239], ["N", 0.1667, 0.6667, 0.2377], ["N", 0.3333, 1.0, 0.2377], ["N", 0.1667, 0.1667, 0.2377], ["N", 0.3333, 0.5, 0.2377], ["N", 0.5, 0.8333, 0.2377], ["N", 0.5, 0.3333, 0.2377], ["N", 0.6667, 0.6667, 0.2377], ["N", 0.8333, 1.0, 0.2377], ["N", 0.6667, 0.1667, 0.2377], ["N", 0.8333, 0.5, 0.2377], ["N", 0.0, 0.8333, 0.2377], ["N", 1.0, 0.3333, 0.2377], ["H", 0.3333, 1.0, 0.2597], ["H", 0.1667, 0.1667, 0.2597], ["H", 0.3333, 0.5, 0.2597], ["H", 0.5, 0.8333, 0.2597], ["H", 0.6667, 0.6667, 0.2597], ["H", 0.6667, 0.1667, 0.2597], ["H", 0.8333, 0.5, 0.2597], ["H", 0.0, 0.8333, 0.2597], ["H", 1.0, 0.3333, 0.2597], ["O", 0.8354, 0.1708, 0.6439], ["Ga", 0.3263, 0.4709, 0.6668], ["O", 0.7357, 0.5067, 0.7804], ["Dy", 0.3187, 0.7957, 0.6754], ["O", 0.9928, 0.3109, 0.8525], ["O", 0.7688, 0.8628, 0.9073], ["Ga", 0.5573, 0.7361, 0.6643], ["Dy", 0.4654, 0.9126, 0.8695], ["O", 0.2568, 0.7854, 0.8424], ["Dy", 0.1556, 0.1439, 0.6727], ["Ga", 0.9993, 0.6457, 0.6671], ["O", 0.8204, 0.6316, 0.9576], ["Dy", 0.7005, 0.995, 0.9296], ["Dy", 0.1851, 0.9101, 0.7332], ["O", 0.3262, 0.6589, 0.959], ["O", 0.0591, 0.6269, 0.7711], ["O", 0.6539, 0.0636, 0.8497], ["Dy", 0.6729, 0.6721, 0.9323], ["Ga", 0.081, 0.776, 0.8372], ["Ga", 0.4785, 0.2687, 0.8679], ["O", 0.3708, 0.3495, 0.6828], ["O", 0.8736, 0.423, 0.9102], ["O", 0.7744, 0.9387, 0.7431], ["Dy", 0.6633, 0.5074, 0.8262], ["O", 0.9041, 0.7557, 0.7432], ["Dy", 0.8201, 0.8488, 0.8639], ["O", 0.476, 0.8306, 0.9121], ["O", 0.5643, 0.8771, 0.6879], ["O", 0.7071, 0.8676, 0.6421], ["Ga", 0.1962, 0.0221, 0.9376], ["O", 0.6208, 0.3326, 0.6466], ["Ga", 0.0429, 0.1976, 0.8853], ["O", 0.4681, 0.2706, 0.9084], ["Dy", 0.2902, 0.1113, 0.7997], ["O", 0.9689, 0.3497, 0.6967], ["O", 0.2485, 0.1117, 0.7108], ["O", 0.6029, 0.1128, 0.9054], ["O", 0.5239, 0.2054, 0.8014], ["O", 0.3374, 0.7237, 0.7455], ["O", 0.1186, 0.7013, 0.7012], ["O", 0.3877, 0.6976, 0.6423], ["O", 0.9556, 0.9352, 0.6928], ["O", 0.1424, 0.8693, 0.9616], ["O", 0.9909, 0.5009, 0.9627], ["O", 0.7604, 0.775, 0.816], ["Ga", 0.1796, 0.0073, 0.8783], ["Ga", 0.833, 0.4796, 0.9438], ["Dy", 0.2968, 0.7625, 0.7898], ["O", 0.6769, 0.1638, 0.6935], ["Ga", 0.4997, 0.5824, 0.8669], ["O", 0.8367, 0.1629, 0.9612], ["Ga", 0.0156, 0.1974, 0.8248], ["O", 0.1878, 0.5306, 0.8066], ["Dy", 0.5908, 0.304, 0.7588], ["O", 0.8943, 0.0859, 0.7962], ["O", 0.5074, 0.5546, 0.6453], ["O", 0.3159, 0.9519, 0.7709], ["O", 0.4637, 0.5598, 0.9073], ["O", 0.1969, 0.2686, 0.8116], ["O", 0.6611, 0.1292, 0.7564], ["O", 0.3216, 0.5409, 0.8544], ["Dy", 0.918, 0.9019, 0.783], ["Ga", 0.8158, 0.8327, 0.7192], ["O", 0.8771, 0.3118, 0.7946], ["O", 0.272, 0.9605, 0.908], ["Ga", 0.5321, 0.1789, 0.9339], ["O", 0.1677, 0.3226, 0.9613], ["O", 0.9741, 0.5787, 0.8338], ["O", 0.665, 0.3256, 0.9584], ["O", 0.0004, 0.009, 0.6399], ["Dy", 0.1386, 0.5441, 0.8634], ["O", 0.5669, 0.7794, 0.8546], ["Ga", 0.0033, 0.4915, 0.8017], ["O", 0.3844, 0.9651, 0.7075], ["Ga", 0.8625, 0.8547, 0.6588], ["O", 0.8833, 0.1636, 0.9043], ["O", 0.1159, 0.0457, 0.7612], ["O", 0.304, 0.1266, 0.6457], ["Ga", 0.8845, 0.5832, 0.7555], ["O", 0.6889, 0.6216, 0.8691], ["O", 0.6695, 0.8253, 0.9611], ["Dy", 0.0071, 0.3405, 0.9363], ["O", 0.8416, 0.527, 0.6871], ["O", 0.1539, 0.3402, 0.6461], ["O", 0.2068, 0.6366, 0.9062], ["O", 0.1379, 0.0997, 0.9089], ["O", 0.6885, 0.7147, 0.6904], ["Ga", 0.3652, 0.6393, 0.9199], ["O", 0.082, 0.8914, 0.8091], ["Dy", 0.1507, 0.5347, 0.727], ["Ga", 0.7932, 0.3537, 0.7032], ["Ga", 0.6675, 0.0461, 0.6651], ["O", 0.4816, 0.0138, 0.9584], ["O", 0.331, 0.1688, 0.9591], ["O", 0.3283, 0.0997, 0.8534], ["Ga", 0.5842, 0.7606, 0.8144], ["O", 0.4899, 0.5711, 0.8059], ["O", 0.0266, 0.8372, 0.8693], ["O", 0.8495, 0.6888, 0.6449], ["Dy", 0.3316, 0.344, 0.9302], ["O", 0.3826, 0.2757, 0.763], ["O", 0.2975, 0.5813, 0.6912], ["O", 0.0122, 0.077, 0.8554], ["O", 0.0045, 0.5009, 0.6432], ["O", 0.4979, 0.4979, 0.9594], ["O", 0.1675, 0.363, 0.9026], ["Dy", 0.2863, 0.8176, 0.9379], ["O", 0.5028, 0.0085, 0.6457], ["O", 0.15, 0.7937, 0.6461], ["O", 0.5337, 0.8748, 0.7949], ["O", 0.4516, 0.4022, 0.8495], ["O", 0.6572, 0.3361, 0.8537], ["O", 0.6037, 0.3405, 0.7107], ["Dy", 0.7764, 0.2577, 0.8762], ["Ga", 0.2241, 0.2179, 0.7423], ["Dy", 0.4613, 0.1622, 0.6814], ["O", 0.8661, 0.4158, 0.74], ["Dy", 0.8918, 0.1984, 0.7549], ["O", 0.1217, 0.3092, 0.7395], ["Ga", 0.9849, 0.3383, 0.6587], ["Dy", 0.5345, 0.9246, 0.7359], ["Ga", 0.3084, 0.4561, 0.8184], ["Dy", 0.6586, 0.1191, 0.8054], ["Dy", 0.6348, 0.4943, 0.6764]]}, "structure_after_r2scan": {"lattice_angstrom": [[9.567, 5.524, 0.0], [-9.567, 5.524, 0.0], [0.0, 0.0, 46.394]], "sites_fractional": [["Ga", 0.0031, 0.5031, 0.6036], ["Ga", 0.1657, 0.8307, 0.607], ["Ga", 0.0026, 0.0024, 0.602], ["Ga", 0.1674, 0.3336, 0.6039], ["Ga", 0.3426, 0.6736, 0.6039], ["Ga", 0.3322, 0.1626, 0.607], ["Ga", 0.5026, 0.5063, 0.6054], ["Ga", 0.6733, 0.8398, 0.6025], ["Ga", 0.5, 0.002, 0.6058], ["Ga", 0.6612, 0.3334, 0.6085], ["Ga", 0.8375, 0.6685, 0.6047], ["Ga", 0.8316, 0.1656, 0.6035], ["N", 0.1717, 0.6682, 0.5909], ["N", 0.3319, 0.9969, 0.5918], ["N", 0.1709, 0.1704, 0.5908], ["N", 0.3342, 0.501, 0.5914], ["N", 0.5074, 0.841, 0.5899], ["N", 0.4964, 0.3352, 0.5924], ["N", 0.6701, 0.6691, 0.5911], ["N", 0.8368, 0.0047, 0.589], ["N", 0.666, 0.1706, 0.5919], ["N", 0.8317, 0.4984, 0.5921], ["N", 0.0034, 0.8335, 0.5906], ["N", 0.0007, 0.3334, 0.5911], ["Ga", 0.1677, 0.6677, 0.549], ["Ga", 0.3328, 0.9992, 0.5497], ["Ga", 0.1684, 0.1676, 0.5488], ["Ga", 0.3337, 0.5002, 0.5489], ["Ga", 0.5011, 0.8352, 0.5485], ["Ga", 0.4993, 0.3332, 0.55], ["Ga", 0.6672, 0.6666, 0.5488], ["Ga", 0.8337, 0.0008, 0.5478], ["Ga", 0.6658, 0.1674, 0.5495], ["Ga", 0.8319, 0.4989, 0.5495], ["Ga", 0.001, 0.8328, 0.5488], ["Ga", 0.0001, 0.3332, 0.5487], ["N", 0.0, 0.5, 0.535], ["N", 0.1667, 0.8333, 0.535], ["N", 0.0, 0.0, 0.535], ["N", 0.1667, 0.3333, 0.535], ["N", 0.3333, 0.6667, 0.535], ["N", 0.3333, 0.1667, 0.535], ["N", 0.5, 0.5, 0.535], ["N", 0.6667, 0.8333, 0.535], ["N", 0.5, 0.0, 0.535], ["N", 0.6667, 0.3333, 0.535], ["N", 0.8333, 0.6667, 0.535], ["N", 0.8333, 0.1667, 0.535], ["Ga", 0.0, 0.5, 0.4928], ["Ga", 0.1667, 0.8333, 0.4928], ["Ga", 0.0, 0.0, 0.4928], ["Ga", 0.1667, 0.3333, 0.4928], ["Ga", 0.3333, 0.6667, 0.4928], ["Ga", 0.3333, 0.1667, 0.4928], ["Ga", 0.5, 0.5, 0.4928], ["Ga", 0.6667, 0.8333, 0.4928], ["Ga", 0.5, 0.0, 0.4928], ["Ga", 0.6667, 0.3333, 0.4928], ["Ga", 0.8333, 0.6667, 0.4928], ["Ga", 0.8333, 0.1667, 0.4928], ["N", 0.1667, 0.6667, 0.479], ["N", 0.3333, 1.0, 0.479], ["N", 0.1667, 0.1667, 0.479], ["N", 0.3333, 0.5, 0.479], ["N", 0.5, 0.8333, 0.479], ["N", 0.5, 0.3333, 0.479], ["N", 0.6667, 0.6667, 0.479], ["N", 0.8333, 1.0, 0.479], ["N", 0.6667, 0.1667, 0.479], ["N", 0.8333, 0.5, 0.479], ["N", 0.0, 0.8333, 0.479], ["N", 1.0, 0.3333, 0.479], ["Ga", 0.1667, 0.6667, 0.4368], ["Ga", 0.3333, 1.0, 0.4368], ["Ga", 0.1667, 0.1667, 0.4368], ["Ga", 0.3333, 0.5, 0.4368], ["Ga", 0.5, 0.8333, 0.4368], ["Ga", 0.5, 0.3333, 0.4368], ["Ga", 0.6667, 0.6667, 0.4368], ["Ga", 0.8333, 1.0, 0.4368], ["Ga", 0.6667, 0.1667, 0.4368], ["Ga", 0.8333, 0.5, 0.4368], ["Ga", 0.0, 0.8333, 0.4368], ["Ga", 1.0, 0.3333, 0.4368], ["N", 0.0, 0.5, 0.423], ["N", 0.1667, 0.8333, 0.423], ["N", 0.0, 0.0, 0.423], ["N", 0.1667, 0.3333, 0.423], ["N", 0.3333, 0.6667, 0.423], ["N", 0.3333, 0.1667, 0.423], ["N", 0.5, 0.5, 0.423], ["N", 0.6667, 0.8333, 0.423], ["N", 0.5, 0.0, 0.423], ["N", 0.6667, 0.3333, 0.423], ["N", 0.8333, 0.6667, 0.423], ["N", 0.8333, 0.1667, 0.423], ["Ga", 0.0, 0.5, 0.3808], ["Ga", 0.1667, 0.8333, 0.3808], ["Ga", 0.0, 0.0, 0.3808], ["Ga", 0.1667, 0.3333, 0.3808], ["Ga", 0.3333, 0.6667, 0.3808], ["Ga", 0.3333, 0.1667, 0.3808], ["Ga", 0.5, 0.5, 0.3808], ["Ga", 0.6667, 0.8333, 0.3808], ["Ga", 0.5, 0.0, 0.3808], ["Ga", 0.6667, 0.3333, 0.3808], ["Ga", 0.8333, 0.6667, 0.3808], ["Ga", 0.8333, 0.1667, 0.3808], ["N", 0.1667, 0.6667, 0.3671], ["N", 0.3333, 1.0, 0.3671], ["N", 0.1667, 0.1667, 0.3671], ["N", 0.3333, 0.5, 0.3671], ["N", 0.5, 0.8333, 0.3671], ["N", 0.5, 0.3333, 0.3671], ["N", 0.6667, 0.6667, 0.3671], ["N", 0.8333, 1.0, 0.3671], ["N", 0.6667, 0.1667, 0.3671], ["N", 0.8333, 0.5, 0.3671], ["N", 0.0, 0.8333, 0.3671], ["N", 1.0, 0.3333, 0.3671], ["H", 0.3333, 1.0, 0.3451], ["H", 0.1667, 0.1667, 0.3451], ["H", 0.3333, 0.5, 0.3451], ["H", 0.5, 0.8333, 0.3451], ["H", 0.6667, 0.6667, 0.3451], ["H", 0.6667, 0.1667, 0.3451], ["H", 0.8333, 0.5, 0.3451], ["H", 0.0, 0.8333, 0.3451], ["H", 1.0, 0.3333, 0.3451], ["Ga", 0.0012, 0.5002, 0.0018], ["Ga", 0.1629, 0.8373, 0.0003], ["Ga", 0.9957, 0.9979, 0.0075], ["Ga", 0.1679, 0.3328, 0.0], ["Ga", 0.3348, 0.6621, 0.9984], ["Ga", 0.3329, 0.1649, 0.9994], ["Ga", 0.4987, 0.4973, 0.9984], ["Ga", 0.6642, 0.8284, 0.9996], ["Ga", 0.499, 0.0017, 0.9982], ["Ga", 0.6636, 0.3285, 0.999], ["Ga", 0.828, 0.6573, 0.9982], ["Ga", 0.8337, 0.1672, 0.9997], ["N", 0.1695, 0.6714, 0.0129], ["N", 0.3323, 0.9996, 0.0138], ["N", 0.166, 0.1634, 0.0142], ["N", 0.3341, 0.4989, 0.014], ["N", 0.4987, 0.8338, 0.0126], ["N", 0.4985, 0.3302, 0.0132], ["N", 0.6666, 0.6628, 0.0135], ["N", 0.8294, 0.998, 0.0145], ["N", 0.6651, 0.1644, 0.0135], ["N", 0.8299, 0.4955, 0.0139], ["N", 0.9922, 0.8273, 0.0137], ["N", 0.0014, 0.3325, 0.0144], ["Ga", 0.1681, 0.6675, 0.0554], ["Ga", 0.3342, 0.0004, 0.0556], ["Ga", 0.1687, 0.1684, 0.0566], ["Ga", 0.3342, 0.5006, 0.0556], ["Ga", 0.4993, 0.8337, 0.055], ["Ga", 0.5004, 0.3336, 0.0553], ["Ga", 0.6666, 0.6657, 0.0553], ["Ga", 0.8307, 0.9998, 0.0567], ["Ga", 0.666, 0.1664, 0.0554], ["Ga", 0.8321, 0.499, 0.0557], ["Ga", 0.9985, 0.8302, 0.0566], ["Ga", 0.0003, 0.333, 0.056], ["N", 0.0, 0.5, 0.0698], ["N", 0.1667, 0.8333, 0.0698], ["N", 0.0, 0.0, 0.0698], ["N", 0.1667, 0.3333, 0.0698], ["N", 0.3333, 0.6667, 0.0698], ["N", 0.3333, 0.1667, 0.0698], ["N", 0.5, 0.5, 0.0698], ["N", 0.6667, 0.8333, 0.0698], ["N", 0.5, 0.0, 0.0698], ["N", 0.6667, 0.3333, 0.0698], ["N", 0.8333, 0.6667, 0.0698], ["N", 0.8333, 0.1667, 0.0698], ["Ga", 0.0, 0.5, 0.112], ["Ga", 0.1667, 0.8333, 0.112], ["Ga", 0.0, 0.0, 0.112], ["Ga", 0.1667, 0.3333, 0.112], ["Ga", 0.3333, 0.6667, 0.112], ["Ga", 0.3333, 0.1667, 0.112], ["Ga", 0.5, 0.5, 0.112], ["Ga", 0.6667, 0.8333, 0.112], ["Ga", 0.5, 0.0, 0.112], ["Ga", 0.6667, 0.3333, 0.112], ["Ga", 0.8333, 0.6667, 0.112], ["Ga", 0.8333, 0.1667, 0.112], ["N", 0.1667, 0.6667, 0.1258], ["N", 0.3333, 1.0, 0.1258], ["N", 0.1667, 0.1667, 0.1258], ["N", 0.3333, 0.5, 0.1258], ["N", 0.5, 0.8333, 0.1258], ["N", 0.5, 0.3333, 0.1258], ["N", 0.6667, 0.6667, 0.1258], ["N", 0.8333, 1.0, 0.1258], ["N", 0.6667, 0.1667, 0.1258], ["N", 0.8333, 0.5, 0.1258], ["N", 0.0, 0.8333, 0.1258], ["N", 1.0, 0.3333, 0.1258], ["Ga", 0.1667, 0.6667, 0.1679], ["Ga", 0.3333, 1.0, 0.1679], ["Ga", 0.1667, 0.1667, 0.1679], ["Ga", 0.3333, 0.5, 0.1679], ["Ga", 0.5, 0.8333, 0.1679], ["Ga", 0.5, 0.3333, 0.1679], ["Ga", 0.6667, 0.6667, 0.1679], ["Ga", 0.8333, 1.0, 0.1679], ["Ga", 0.6667, 0.1667, 0.1679], ["Ga", 0.8333, 0.5, 0.1679], ["Ga", 0.0, 0.8333, 0.1679], ["Ga", 1.0, 0.3333, 0.1679], ["N", 0.0, 0.5, 0.1817], ["N", 0.1667, 0.8333, 0.1817], ["N", 0.0, 0.0, 0.1817], ["N", 0.1667, 0.3333, 0.1817], ["N", 0.3333, 0.6667, 0.1817], ["N", 0.3333, 0.1667, 0.1817], ["N", 0.5, 0.5, 0.1817], ["N", 0.6667, 0.8333, 0.1817], ["N", 0.5, 0.0, 0.1817], ["N", 0.6667, 0.3333, 0.1817], ["N", 0.8333, 0.6667, 0.1817], ["N", 0.8333, 0.1667, 0.1817], ["Ga", 0.0, 0.5, 0.2239], ["Ga", 0.1667, 0.8333, 0.2239], ["Ga", 0.0, 0.0, 0.2239], ["Ga", 0.1667, 0.3333, 0.2239], ["Ga", 0.3333, 0.6667, 0.2239], ["Ga", 0.3333, 0.1667, 0.2239], ["Ga", 0.5, 0.5, 0.2239], ["Ga", 0.6667, 0.8333, 0.2239], ["Ga", 0.5, 0.0, 0.2239], ["Ga", 0.6667, 0.3333, 0.2239], ["Ga", 0.8333, 0.6667, 0.2239], ["Ga", 0.8333, 0.1667, 0.2239], ["N", 0.1667, 0.6667, 0.2377], ["N", 0.3333, 1.0, 0.2377], ["N", 0.1667, 0.1667, 0.2377], ["N", 0.3333, 0.5, 0.2377], ["N", 0.5, 0.8333, 0.2377], ["N", 0.5, 0.3333, 0.2377], ["N", 0.6667, 0.6667, 0.2377], ["N", 0.8333, 1.0, 0.2377], ["N", 0.6667, 0.1667, 0.2377], ["N", 0.8333, 0.5, 0.2377], ["N", 0.0, 0.8333, 0.2377], ["N", 1.0, 0.3333, 0.2377], ["H", 0.3333, 1.0, 0.2597], ["H", 0.1667, 0.1667, 0.2597], ["H", 0.3333, 0.5, 0.2597], ["H", 0.5, 0.8333, 0.2597], ["H", 0.6667, 0.6667, 0.2597], ["H", 0.6667, 0.1667, 0.2597], ["H", 0.8333, 0.5, 0.2597], ["H", 0.0, 0.8333, 0.2597], ["H", 1.0, 0.3333, 0.2597], ["O", 0.8343, 0.1672, 0.6442], ["Ga", 0.3293, 0.4608, 0.6673], ["O", 0.7472, 0.4989, 0.7818], ["Dy", 0.3174, 0.7868, 0.6748], ["O", 0.0061, 0.3011, 0.8526], ["O", 0.7793, 0.8616, 0.9075], ["Ga", 0.5587, 0.7323, 0.6648], ["Dy", 0.4784, 0.899, 0.8681], ["O", 0.2698, 0.7758, 0.8425], ["Dy", 0.1559, 0.1361, 0.673], ["Ga", 0.0008, 0.6381, 0.6676], ["O", 0.8232, 0.6277, 0.9578], ["Dy", 0.7103, 0.993, 0.9291], ["Dy", 0.1837, 0.9017, 0.7319], ["O", 0.3308, 0.6585, 0.9588], ["O", 0.068, 0.6094, 0.7707], ["O", 0.6707, 0.0562, 0.8504], ["Dy", 0.6791, 0.6701, 0.9321], ["Ga", 0.0943, 0.7663, 0.8374], ["Ga", 0.4858, 0.2601, 0.8678], ["O", 0.3768, 0.3419, 0.683], ["O", 0.8784, 0.4174, 0.9103], ["O", 0.8128, 0.9395, 0.7451], ["Dy", 0.6774, 0.5051, 0.8272], ["O", 0.9195, 0.7468, 0.7439], ["Dy", 0.8308, 0.8438, 0.8642], ["O", 0.4863, 0.828, 0.9121], ["O", 0.5612, 0.8698, 0.6886], ["O", 0.708, 0.8636, 0.6427], ["Ga", 0.2035, 0.0203, 0.9368], ["O", 0.621, 0.3303, 0.6467], ["Ga", 0.0534, 0.1963, 0.8855], ["O", 0.4747, 0.2661, 0.9084], ["Dy", 0.3047, 0.1027, 0.7989], ["O", 0.9715, 0.3415, 0.6971], ["O", 0.253, 0.1063, 0.7106], ["O", 0.6147, 0.1111, 0.9051], ["O", 0.5331, 0.1867, 0.801], ["O", 0.3429, 0.706, 0.7462], ["O", 0.1212, 0.6907, 0.7014], ["O", 0.395, 0.7002, 0.6417], ["O", 0.972, 0.9204, 0.6929], ["O", 0.1486, 0.8665, 0.9609], ["O", 0.9945, 0.4976, 0.9628], ["O", 0.7738, 0.7692, 0.8166], ["Ga", 0.1826, 0.0068, 0.8768], ["Ga", 0.8388, 0.4774, 0.9435], ["Dy", 0.3003, 0.7515, 0.7899], ["O", 0.675, 0.1563, 0.6939], ["Ga", 0.5114, 0.5754, 0.8678], ["O", 0.8423, 0.1605, 0.9611], ["Ga", 0.0322, 0.1897, 0.825], ["O", 0.1988, 0.5198, 0.8073], ["Dy", 0.6075, 0.2961, 0.7595], ["O", 0.9091, 0.0748, 0.7972], ["O", 0.5089, 0.5507, 0.6461], ["O", 0.3367, 0.9407, 0.7662], ["O", 0.4705, 0.5556, 0.9077], ["O", 0.2129, 0.2605, 0.8118], ["O", 0.6731, 0.1161, 0.7565], ["O", 0.335, 0.5348, 0.8545], ["Dy", 0.9324, 0.8933, 0.7832], ["Ga", 0.833, 0.8256, 0.7199], ["O", 0.8875, 0.2973, 0.7949], ["O", 0.2747, 0.9581, 0.9069], ["Ga", 0.544, 0.1779, 0.933], ["O", 0.1732, 0.3226, 0.9614], ["O", 0.9874, 0.5682, 0.8338], ["O", 0.6703, 0.3238, 0.9584], ["O", 0.9967, 0.0027, 0.6408], ["Dy", 0.1513, 0.5355, 0.8632], ["O", 0.5798, 0.7712, 0.855], ["Ga", 0.0134, 0.4771, 0.8019], ["O", 0.3796, 0.9572, 0.7059], ["Ga", 0.8626, 0.8446, 0.6598], ["O", 0.8934, 0.1611, 0.9045], ["O", 0.1324, 0.0394, 0.762], ["O", 0.3032, 0.1226, 0.6455], ["Ga", 0.8941, 0.5729, 0.7563], ["O", 0.7017, 0.6175, 0.8707], ["O", 0.6778, 0.8242, 0.961], ["Dy", 0.012, 0.3377, 0.9361], ["O", 0.8439, 0.5191, 0.6876], ["O", 0.1559, 0.3328, 0.6464], ["O", 0.2181, 0.638, 0.9052], ["O", 0.1462, 0.1011, 0.9087], ["O", 0.7012, 0.7171, 0.6903], ["Ga", 0.3723, 0.6366, 0.92], ["O", 0.1043, 0.8765, 0.8072], ["Dy", 0.1565, 0.5233, 0.7275], ["Ga", 0.7953, 0.345, 0.7036], ["Ga", 0.6656, 0.0391, 0.6656], ["O", 0.4862, 0.0136, 0.958], ["O", 0.3298, 0.1666, 0.9594], ["O", 0.3347, 0.0959, 0.8525], ["Ga", 0.5953, 0.7518, 0.8146], ["O", 0.5046, 0.5634, 0.8062], ["O", 0.0347, 0.8305, 0.868], ["O", 0.8491, 0.68, 0.6451], ["Dy", 0.3368, 0.3408, 0.9302], ["O", 0.3966, 0.2662, 0.763], ["O", 0.299, 0.5733, 0.6905], ["O", 0.0308, 0.0719, 0.8563], ["O", 0.0078, 0.4949, 0.6435], ["O", 0.5018, 0.4964, 0.9596], ["O", 0.1753, 0.3649, 0.9028], ["Dy", 0.2947, 0.8183, 0.9363], ["O", 0.503, 0.0053, 0.6459], ["O", 0.1499, 0.7874, 0.6461], ["O", 0.536, 0.8637, 0.7974], ["O", 0.465, 0.3985, 0.85], ["O", 0.6643, 0.3275, 0.8534], ["O", 0.6057, 0.3343, 0.7111], ["Dy", 0.7875, 0.2532, 0.8755], ["Ga", 0.2374, 0.2127, 0.7425], ["Dy", 0.4617, 0.1599, 0.6814], ["O", 0.8617, 0.4023, 0.7407], ["Dy", 0.901, 0.1779, 0.7553], ["O", 0.1308, 0.2997, 0.7391], ["Ga", 0.9869, 0.3318, 0.6591], ["Dy", 0.5145, 0.922, 0.7361], ["Ga", 0.3228, 0.4484, 0.8188], ["Dy", 0.6711, 0.1051, 0.8055], ["Dy", 0.6382, 0.4895, 0.6773]]}, "definitions": "The barrier for holes is the channel's valence edge less the insulator's, and that for electrons is the insulator's conduction edge less the channel's. By our own rule, the glass's valence edge passes over one filled level for every 20 anions, which in oxides usually puts it 0.2 to 0.7 eV under the highest, and with nitrogen can put it further. Its conduction edge passes over up to as many empty levels that are spread over fewer than ten atoms.", "run_times": ["r²SCAN and HSE06 on the channel's crystal in our DFT code (4 atoms): 11 s on 16 vCPUs (Intel Xeon).", "melt, quench and vibrations of the glass with PET-MAD, 6 runs (110 atoms): 1,610 to 2,680 s each on 4 vCPUs (AMD EPYC).", "r²SCAN relaxation of the glass in our DFT code, 6 runs (110 atoms): 219 to 532 s each on 16 vCPUs (Intel Xeon).", "levels of the glass in our DFT code, once with HSE06 and twice with dielectric-dependent PBE0, 6 runs (110 atoms): 431 to 652 s each on 16 vCPUs (Intel Xeon).", "melt and quench of the insulator on the channel with PET-MAD, 10 runs (292 atoms): 1,109 to 2,661 s each on 16 vCPUs (AMD EPYC).", "r²SCAN relaxation of the stack in our DFT code, 10 runs (382 atoms): 568 to 972 s each on 16 vCPUs (Intel Xeon)."]}